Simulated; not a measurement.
{"material": "amorphous Hf₀.₉Ti₀.₁O₂ on SiGe₃", "family": "amorphous insulators on silicon, germanium and other cubic channels", "design": {"channel": "SiGe3", "host": "Hf", "guest": "Ti", "share": 0.1, "nitrogen": 0}, "what": "one cell of amorphous Hf₀.₉Ti₀.₁O₂", "formula": "Hf30Ti3O66", "method": "Quenched from the melt with the learned potential PET-MAD, which also gave the vibrations, and relaxed with its cell in r²SCAN (our DFT code). The gap with vibrations is from one snapshot, so its difference from the gap at rest is noisy. A gap is at Γ. It passes over one filled level for every 20 anions, and up to as many empty ones that are spread over fewer than ten atoms. The optical permittivity is from r²SCAN in VASP.", "check_against_measurements": {"summary": "This method failed its check, against internal photoemission from one group on 12 channels and photoemission from seven groups on silicon. Between channels, a change in the insulator's conduction edge over the channel's valence edge was 0.68 eV off (root mean square), where 0.5 was allowed and predicting no change gives 0.70. A change of insulator was 0.69 eV off for electrons, against 0.64, and 0.87 for holes, against 0.92. Without silica, both were about twice as far off as predicting no change. Against internal photoemission, the conduction edges of insulators other than silica lay 0.5 eV too low on silicon, on average, and 0.5 eV too high on germanium. Barriers for holes were 0.7 eV too high on average, and Al₂O₃'s and HfO₂'s on silicon 0.9 to 2.3 eV too high. Nine of the alloy channels weren't compared, SiGe among them. The channel's gap, which the barrier for electrons subtracts, is unchecked, as are the density, the permittivity and the bonds.", "properties": {}}, "caveats": ["By our own rule, a cell is partly crystallised if its cations' strongest Bragg peak is over half a perfect crystal's. Glassy ones have 0.15 to 0.4 of it, and some lie between.", "The hybrid's gaps of these glasses can miss those of real films by about 2 eV either way. Silica's is 9.9 eV against a measured 8.9 (Afanas'ev and Stesmans, 2000)."], "quench_ps": 14.4, "partly_crystallised": false, "density_g_cm3": 8.82, "optical_permittivity_zz": 4.331, "gap_ev": {"r2scan": 3.794, "hse06": 5.05, "dielectric_dependent_pbe0": 5.632, "dielectric_dependent_pbe0_with_vibrations": 5.376}, "cations": {"Hf": {"anions_around": 6.433, "median_bond_angstrom": 2.114}, "Ti": {"anions_around": 6.0, "median_bond_angstrom": 1.958}}, "largest_force_left_ev_angstrom": 0.042, "structure_from_learned_potential": {"lattice_angstrom": [[10.696, 0.0, 0.0], [0.0, 10.696, 0.0], [0.0, 0.0, 10.696]], "sites_fractional": [["Hf", 0.3432, 0.931, 0.4754], ["O", 0.8658, 0.6416, 0.2363], ["O", 0.7987, 0.4471, 0.3647], ["O", 0.2132, 0.9338, 0.1271], ["Hf", 0.407, 0.5765, 0.2636], ["Hf", 0.0882, 0.095, 0.5492], ["Hf", 0.195, 0.7628, 0.0334], ["Hf", 0.8067, 0.0889, 0.3568], ["O", 0.3262, 0.1863, 0.1167], ["O", 0.0929, 0.5089, 0.4225], ["O", 0.8011, 0.6725, 0.9785], ["Hf", 0.6921, 0.3646, 0.2256], ["O", 0.9537, 0.5773, 0.7834], ["O", 0.6799, 0.0139, 0.4755], ["O", 0.2522, 0.6745, 0.1974], ["Hf", 0.3907, 0.3262, 0.9947], ["Hf", 0.4898, 0.1534, 0.3535], ["O", 0.901, 0.1904, 0.5034], ["Hf", 0.0842, 0.4788, 0.9053], ["O", 0.2649, 0.9201, 0.9005], ["O", 0.594, 0.5208, 0.2486], ["O", 0.0408, 0.4043, 0.2238], ["O", 0.1268, 0.2629, 0.4109], ["O", 0.0909, 0.7325, 0.6011], ["O", 0.3507, 0.2789, 0.3538], ["Hf", 0.4505, 0.6769, 0.5524], ["O", 0.536, 0.7138, 0.3512], ["O", 0.2176, 0.2227, 0.6174], ["Hf", 0.6866, 0.0199, 0.0634], ["Hf", 0.2635, 0.3766, 0.517], ["Hf", 0.3758, 0.1559, 0.6957], ["O", 0.5212, 0.9862, 0.9997], ["O", 0.7003, 0.2898, 0.727], ["O", 0.5155, 0.3503, 0.854], ["Hf", 0.0548, 0.6124, 0.2489], ["Hf", 0.9357, 0.8166, 0.5117], ["O", 0.0167, 0.9411, 0.6422], ["Hf", 0.0647, 0.9445, 0.2561], ["O", 0.4403, 0.098, 0.5205], ["O", 0.2831, 0.4622, 0.9022], ["Hf", 0.2044, 0.2921, 0.2268], ["O", 0.6144, 0.7952, 0.7963], ["O", 0.079, 0.5832, 0.0524], ["O", 0.0134, 0.0912, 0.9651], ["O", 0.6452, 0.068, 0.2428], ["Ti", 0.3376, 0.6119, 0.8293], ["Hf", 0.9479, 0.2526, 0.0664], ["O", 0.8124, 0.9236, 0.9589], ["O", 0.3903, 0.7074, 0.9633], ["O", 0.0245, 0.1409, 0.7354], ["O", 0.6649, 0.8407, 0.1696], ["O", 0.254, 0.9941, 0.6431], ["Hf", 0.9574, 0.3541, 0.3987], ["O", 0.8759, 0.9792, 0.2015], ["O", 0.5702, 0.318, 0.0787], ["Hf", 0.4595, 0.8753, 0.8685], ["Hf", 0.8387, 0.7858, 0.1121], ["O", 0.762, 0.8081, 0.3992], ["O", 0.1901, 0.0072, 0.3997], ["O", 0.3091, 0.754, 0.4636], ["O", 0.5058, 0.0177, 0.7466], ["O", 0.8068, 0.8136, 0.6639], ["O", 0.3167, 0.1813, 0.8778], ["O", 0.9588, 0.9904, 0.4191], ["O", 0.3749, 0.5215, 0.4354], ["O", 0.795, 0.0607, 0.7346], ["Hf", 0.2039, 0.0829, 0.0078], ["O", 0.6891, 0.5144, 0.8099], ["Hf", 0.7804, 0.6745, 0.8025], ["Hf", 0.0305, 0.5577, 0.6084], ["O", 0.9186, 0.3401, 0.8742], ["Hf", 0.7243, 0.618, 0.3865], ["O", 0.7687, 0.1767, 0.9942], ["Hf", 0.7005, 0.3473, 0.9253], ["O", 0.0297, 0.795, 0.1273], ["O", 0.62, 0.561, 0.5408], ["O", 0.8789, 0.6316, 0.5104], ["Hf", 0.88, 0.2484, 0.6985], ["O", 0.8073, 0.4001, 0.0769], ["O", 0.3369, 0.4327, 0.1579], ["Hf", 0.1642, 0.8431, 0.7335], ["O", 0.8618, 0.2403, 0.2532], ["O", 0.4299, 0.3231, 0.6122], ["O", 0.0318, 0.8616, 0.8669], ["O", 0.1936, 0.48, 0.6612], ["O", 0.3521, 0.7665, 0.7178], ["O", 0.5273, 0.8495, 0.5437], ["O", 0.0481, 0.7766, 0.3562], ["Hf", 0.6634, 0.9416, 0.6563], ["O", 0.0911, 0.1417, 0.1797], ["O", 0.9418, 0.3915, 0.592], ["Hf", 0.5779, 0.4253, 0.6734], ["O", 0.1231, 0.3177, 0.0143], ["O", 0.4478, 0.5584, 0.7073], ["Ti", 0.6079, 0.8764, 0.3369], ["O", 0.1748, 0.6714, 0.8511], ["O", 0.45, 0.9626, 0.3207], ["Ti", 0.935, 0.9985, 0.8356], ["O", 0.6358, 0.2611, 0.3756]]}, "structure_after_r2scan": {"lattice_angstrom": [[10.492, 0.005, -0.138], [0.005, 11.079, 0.47], [-0.138, 0.47, 10.638]], "sites_fractional": [["Hf", 0.3454, 0.9372, 0.4871], ["O", 0.8736, 0.6434, 0.2489], ["O", 0.7888, 0.4466, 0.3683], ["O", 0.2201, 0.9355, 0.1424], ["Hf", 0.4114, 0.5751, 0.236], ["Hf", 0.0838, 0.0955, 0.5453], ["Hf", 0.1726, 0.7884, 0.0382], ["Hf", 0.8004, 0.1063, 0.3484], ["O", 0.3423, 0.1909, 0.1285], ["O", 0.0809, 0.5165, 0.4377], ["O", 0.7853, 0.6561, 0.9685], ["Hf", 0.704, 0.3818, 0.2089], ["O", 0.9615, 0.5549, 0.8059], ["O", 0.6884, 0.0063, 0.4774], ["O", 0.2497, 0.6802, 0.1926], ["Hf", 0.3933, 0.3306, 0.9894], ["Hf", 0.4733, 0.1546, 0.3279], ["O", 0.8976, 0.1916, 0.4978], ["Hf", 0.0876, 0.5092, 0.9457], ["O", 0.2729, 0.9152, 0.9132], ["O", 0.6019, 0.5352, 0.2322], ["O", 0.0694, 0.4392, 0.2385], ["O", 0.1208, 0.2634, 0.4051], ["O", 0.08, 0.7187, 0.6301], ["O", 0.349, 0.2884, 0.3501], ["Hf", 0.4434, 0.6722, 0.5259], ["O", 0.5299, 0.7179, 0.343], ["O", 0.215, 0.2168, 0.613], ["Hf", 0.6944, 0.002, 0.0712], ["Hf", 0.261, 0.3761, 0.5109], ["Hf", 0.3779, 0.149, 0.6908], ["O", 0.5251, 0.9689, 0.0043], ["O", 0.6832, 0.283, 0.7112], ["O", 0.5101, 0.3564, 0.8465], ["Hf", 0.0673, 0.628, 0.2711], ["Hf", 0.9362, 0.812, 0.5159], ["O", 0.0221, 0.9335, 0.6374], ["Hf", 0.0596, 0.9613, 0.2597], ["O", 0.4403, 0.1054, 0.5101], ["O", 0.2803, 0.4692, 0.9054], ["Hf", 0.1966, 0.3031, 0.2218], ["O", 0.6195, 0.7876, 0.7963], ["O", 0.0464, 0.6276, 0.066], ["O", 0.0332, 0.0797, 0.9638], ["O", 0.6416, 0.0388, 0.248], ["Ti", 0.3545, 0.6181, 0.8382], ["Hf", 0.9373, 0.2175, 0.061], ["O", 0.8229, 0.9211, 0.9638], ["O", 0.4322, 0.6853, 0.9683], ["O", 0.019, 0.1264, 0.7284], ["O", 0.6959, 0.8304, 0.1735], ["O", 0.2565, 0.9948, 0.6493], ["Hf", 0.9578, 0.3655, 0.4002], ["O", 0.8841, 0.0432, 0.1848], ["O", 0.5705, 0.3402, 0.0737], ["Hf", 0.467, 0.8631, 0.8771], ["Hf", 0.8431, 0.7604, 0.092], ["O", 0.7587, 0.8025, 0.4086], ["O", 0.1864, 0.0142, 0.4047], ["O", 0.292, 0.7681, 0.4832], ["O", 0.5058, 0.0041, 0.7419], ["O", 0.8124, 0.8113, 0.6682], ["O", 0.3277, 0.1804, 0.8793], ["O", 0.9473, 0.9915, 0.4146], ["O", 0.3653, 0.5302, 0.4132], ["O", 0.7912, 0.0491, 0.7375], ["Hf", 0.2253, 0.0807, 0.0186], ["O", 0.6957, 0.5023, 0.7911], ["Hf", 0.7737, 0.6622, 0.7913], ["Hf", 0.0292, 0.5429, 0.6231], ["O", 0.8885, 0.2861, 0.867], ["Hf", 0.7226, 0.6202, 0.3808], ["O", 0.742, 0.1712, 0.0123], ["Hf", 0.7017, 0.3385, 0.9153], ["O", 0.0169, 0.8291, 0.1354], ["O", 0.6138, 0.5559, 0.5281], ["O", 0.8725, 0.6284, 0.5266], ["Hf", 0.8646, 0.2346, 0.6909], ["O", 0.8172, 0.3958, 0.0552], ["O", 0.336, 0.4381, 0.1464], ["Hf", 0.1673, 0.8355, 0.737], ["O", 0.8765, 0.2633, 0.2512], ["O", 0.4264, 0.3203, 0.6061], ["O", 0.0394, 0.8542, 0.8765], ["O", 0.2008, 0.4685, 0.649], ["O", 0.355, 0.7728, 0.736], ["O", 0.5301, 0.8407, 0.5353], ["O", 0.0507, 0.7859, 0.3665], ["Hf", 0.6649, 0.9341, 0.6576], ["O", 0.1062, 0.1441, 0.1757], ["O", 0.9394, 0.3828, 0.5962], ["Hf", 0.567, 0.4267, 0.6662], ["O", 0.099, 0.3339, 0.0282], ["O", 0.442, 0.5664, 0.6965], ["Ti", 0.6084, 0.8813, 0.3507], ["O", 0.1878, 0.6755, 0.8767], ["O", 0.439, 0.9692, 0.3252], ["Ti", 0.9437, 0.9937, 0.8353], ["O", 0.639, 0.2434, 0.3322]]}, "run_times": ["r²SCAN and HSE06 on the channel's crystal in our DFT code (8 atoms): 227 s on 16 vCPUs (AMD EPYC).", "melt, quench and vibrations of the glass with PET-MAD, 6 runs (99 atoms): 1,401 to 1,451 s each on 4 vCPUs (AMD EPYC).", "r²SCAN relaxation of the glass in our DFT code, 6 runs (99 atoms): 182 to 562 s each on 16 vCPUs (AMD EPYC).", "levels of the glass in our DFT code, once with HSE06 and twice with dielectric-dependent PBE0, 6 runs (99 atoms): 435 to 839 s each on 16 vCPUs (AMD EPYC, Intel Xeon).", "melt and quench of the insulator on the channel with PET-MAD, 10 runs (224 atoms): 720 to 3,553 s each on 16 vCPUs (AMD EPYC, Intel Xeon).", "r²SCAN relaxation of the stack in our DFT code, 10 runs (224 atoms): 289 to 1,115 s each on 16 vCPUs (AMD EPYC, Intel Xeon)."]}